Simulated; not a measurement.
{"formula": "KSrCoBr5", "space_group": "C2/c", "property": "relaxed structure and formation energy", "method": {"name": "r²SCAN+U+rVV10 (U = 2.3 eV on Co)", "program": "dft", "known_error": "On oxides and halides with a U in our tests, it missed measured formation enthalpies by 0.03 eV per atom and volumes by 2% on average. Its competing phases and elements may have used any of our builds. Put on one zero, their energies agreed within 0.13 meV per atom in nine of ten, but about one magnetic run in fifty ended in another state."}, "notes": ["A learned potential took the relaxation's first steps, and DFT finished it. No distortion of lower symmetry was looked for, except any that an order of spins or orbitals brings, so the crystal may be unstable against one.", "The hull is built from a list of measured and predicted phases of these elements, in the same method. Most of those were relaxed by a learned potential and then loosely by DFT, which in a few left the potential's cell as it was.", "The energies of the metals with a U, and of O₂, F₂ and Cl₂, each have a shift that is fitted to measured formation enthalpies.", "A label such as Br1 counts that element's sites, in the structure's order.", "The formation energy is relative to bcc K, fcc Sr (ferromagnetic in r²SCAN+rVV10, unlike the real metal; the moments lower that metal by about 8 meV per Sr atom), Co's fitted energy and solid Br₂.", "Our list of phases has no other structure of this formula, so none was compared.", "Its gap is called direct or indirect in the zone of the magnetic cell, which is twice as large as the crystal's primitive cell and folds its bands.", "In our tests on five chlorides and bromides, the gap in r²SCAN with a U was up to 1.5 eV too narrow.", "r²SCAN+U+rVV10 can choose the wrong magnetic order, or give one to a crystal that really has none."], "caution": "Some of these results are doubtful; see the notes after them.", "values": {"formation_energy_eV_per_atom": -1.606, "energy_above_hull_meV_per_atom": 66, "band_gap_eV": 3.34, "gap_is_direct": false, "least_direct_gap_eV": 3.35, "density_g_per_cm3": 3.45, "volume_Å3_per_atom": 35.22, "magnetic_order": "antiferromagnetic", "kind_of_order_is_decided_in_this_method": false, "net_moment_μB_per_formula_unit": 0.0, "dimensions_of_bonding": 3, "is_polar": false, "nearest_neighbours_Å": {"Co–Br": 2.42, "Sr–Br": 2.91, "K–Br": 3.17}, "neighbours": {"K": "9 Br (5 at 3.17 to 3.33 and 4 at 4.13 to 4.17 Å) and 1 Co at 4.07 Å", "Sr": "6 Br (2 at 2.91, 2 at 3.06 and 2 at 3.10 Å) [SrBr₆ octahedron, angles 82 to 98°]", "Co": "4 Br (2 at 2.42 and 2 at 2.44 Å) [CoBr₄ tetrahedron, angles 104 to 114°]", "Br1": "2 Sr at 2.91 Å and 1 K at 3.17 Å", "Br2": "1 Co at 2.42 Å, 1 Sr at 3.06 Å and 1 K at 3.28 Å", "Br3": "1 Co at 2.44 Å, 1 Sr at 3.10 Å and 2 K at 3.33 and 4.13 Å"}, "lowest_mixture_of_other_formulas": [{"formula": "KSr2Br5", "space_group": "P2_1/c", "share_of_atoms": 0.5, "formation_energy_eV_per_atom": -2.334, "structure_is_from": "the Materials Project"}, {"formula": "KCoBr3", "space_group": "Pnma", "share_of_atoms": 0.312, "formation_energy_eV_per_atom": -1.208, "structure_is_by_analogy": true}, {"formula": "CoBr2", "space_group": "P-3m1", "share_of_atoms": 0.188, "formation_energy_eV_per_atom": -0.679, "structure_is_from": "the Materials Project"}], "energy_above_that_mixture_meV_per_atom": 66}, "structure": {"cell": {"a": 9.408, "b": 12.619, "c": 10.285, "beta": 112.63}, "sites": [["K", "4e", 0, 0.3595, 0.25], ["Sr", "4a", 0, 0, 0], ["Co", "4e", 0, 0.6822, 0.25], ["Br", "4e", 0, 0.1086, 0.25], ["Br", "8f", 0.1364, 0.2103, 0.6414], ["Br", "8f", 0.1656, 0.4293, 0.9419]], "relaxed_in": "r²SCAN+U+rVV10 (U = 2.3 eV on Co)", "before_relaxation": {"source": "a calculated one from the Alexandria database", "space_group": "C2/c", "cell": {"a": 9.711, "b": 12.722, "c": 10.727, "beta": 113.56}, "sites": [["K", "4e", 0, 0.3526, 0.25], ["Sr", "4a", 0, 0, 0], ["Co", "4e", 0, 0.6816, 0.25], ["Br", "4e", 0, 0.1002, 0.25], ["Br", "8f", 0.1277, 0.2122, 0.6431], ["Br", "8f", 0.166, 0.4316, 0.928]]}}, "notes_on_the_results": {"notes": ["The lowest orders that were compared lie within 1 meV per magnetic atom of each other, so in this method the crystal would order only below about 10 K, if at all, unless other pairs of spins couple more strongly.", "Through its 6 Br, Sr shares corners with 2 Sr (Sr–Br–Sr 124°) and 4 Co. Through its 4 Br, Co shares corners with 4 Sr. That count leaves out K.", "The magnetic order is undecided, since the lowest states are too close to rank with confidence.", "The gap depends on the order: in r²SCAN+U+rVV10 and on the same k-points, another state, with a net moment of 3.0 μB per formula unit, has a gap that is 0.07 eV narrower.", "Occupations of the d shells' natural orbitals, out of 1 for each spin, with U = 2.3 eV on Co: Co, majority 1.00 × 5 and minority 1.00, 0.99, 0.12, 0.11, 0.10.", "The electrons with a U may settle in several states, and this is the lowest that a search found in this cell."]}, "run_times": {"relaxation_and_ground_state": ["The learned potential PET-OMat, first guess at the structure, which DFT may not use (16 atoms): 6 s on 4 vCPUs (AMD EPYC).", "r²SCAN+U+rVV10 single point, 17 runs (spin-polarised): from 5 s (16 atoms, 3×3×3 k-mesh, light settings) to 27 s (32 atoms, 12 k-points, light settings) on 16 vCPUs, summing to 4.6 min.", "r²SCAN+U+rVV10 single point (16 atoms, 3×3×3 k-mesh, light settings): 20 s on 4 vCPUs (Intel Xeon).", "r²SCAN+U+rVV10 search for the lowest filling of the orbitals (16 atoms, 9 k-points, spin-polarised, light settings): 3.2 min on 4 vCPUs (Intel Xeon).", "r²SCAN+U+rVV10 search for the lowest filling of the orbitals (32 atoms, 4 k-points, spin-polarised, light settings): 40 s on 16 vCPUs (Intel Xeon).", "r²SCAN+U+rVV10 relaxation, 4 runs (spin-polarised): from 37 s (16 atoms, 18 k-points, 7 steps) to 70 s (32 atoms, 48 k-points, 2 steps) on 16 vCPUs (Intel Xeon), summing to 3.2 min.", "r²SCAN+U+rVV10 single point with band energies, 2 runs (32 atoms, 48 k-points, spin-polarised): 69 s (bands at 10 k-points) and 99 s (bands at 35 k-points) on 16 vCPUs (Intel Xeon).", "Together these used 3.3 vCPU-hours."]}}